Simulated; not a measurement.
{"formula": "BaBr3", "space_group": "P2_1/m", "property": "orbital make-up of the electronic states", "method": {"name": "r²SCAN+rVV10, with Löwdin's projections of the states", "program": "our DFT code", "known_error": "In our tests on 61 crystals, our DFT code and VASP agreed within 0.05 eV on a centre and 1 point on a share nine times in ten, but another choice of orbitals often changes a share by 10 to 60% of itself, and typically moves a centre by 0.1 eV, or by 0.3 for an early metal's d and 0.7 for a metal's p."}, "notes": ["Our DFT code projects the states on free atoms' orbitals, made orthogonal by Löwdin's method, and our own script averages over energy, so counts and shares are approximate.", "A shell's centre is the mean energy of the middle 80% of its filled states, over all its element's atoms, and its marks are the means around their 10% and 90% points. Its count includes its share of the bonds, so a formally empty shell has one too.", "Energies are from the Fermi level, and states are counted down to −17 eV. A shell may have gaps between its marks, so its centre is a mean and needn't be a level. Weight in a distant band can pull a mark far out, and the centre too.", "Densities of states are of both spins, and are converged to about 5%, except beside narrow peaks and in dips. Those at the Fermi level are averaged over about 0.1 eV, so beside a steep edge they take in its tail.", "The rest of the states lies in shells that aren't named, such as most elements' outer s, or in no orbital, as between the atoms. Most metals' empty p shells aren't projected on, so their neighbours' counts and shares take in part of that weight.", "The empty d shell of Ba is projected on for the shares, and not for the counts.", "The d shell of Ba is wide enough to take in part of the neighbours' states, so its weight at the Fermi level can be too high.", "These states are calculated without spin–orbit coupling, which would split Ba 5p and Br 4p."], "caution": "The crystal's structure or ground state is in some doubt; see the notes after the results.", "values": {"filled_shells": {"Ba 5p": {"electrons_per_atom": 6.0, "centre_eV": -12.41, "lower_mark_eV": -12.8, "upper_mark_eV": -12.2}, "Br 4p": {"electrons_per_atom": 5.5, "centre_eV": -2.49, "lower_mark_eV": -4.2, "upper_mark_eV": -1.5}}, "states_at_the_fermi_level_per_eV_per_atom": 0.11, "mean_states_per_eV_per_atom_in_ranges_from_the_fermi_level": {"−1.5 to 0 eV": 0.19, "−0.3 to 0 eV": 0.11, "0 to 0.3 eV": 0.12, "0 to 1.5 eV": 0.17}, "shares_at_the_fermi_level_percent": {"Br 4p": 96, "Ba 5d": 1, "the rest": 3}, "states_at_the_fermi_level_per_eV_per_atom_of_its_element": {"Ba 5d": 0.004, "Br 4p": 0.14}}, "structure": {"cell": {"a": 5.768, "b": 5.365, "c": 8.571, "beta": 99.39}, "sites": [["Ba", "2e", 0.2016, 0.25, 0.2887], ["Br", "2e", 0.0972, 0.25, 0.8715], ["Br", "2e", 0.5905, 0.25, 0.8716], ["Br", "2e", 0.7419, 0.25, 0.4573]], "relaxed_in": "r²SCAN+rVV10", "starting_structure": "a calculated one from the Alexandria database"}, "ground_state": {"method": "r²SCAN+rVV10", "program": "our DFT code", "energy_above_hull_meV_per_atom": 38, "magnetic_order": "none"}, "notes_on_the_results": {"notes": ["Within 1.5 eV of the Fermi level the density of states, per eV and atom and averaged over about 0.1 eV, is highest (2.14) at the lower end of that range. Within 1.5 eV of the Fermi level it is lowest (0.068) at the upper end of that range.", "The remaining notes are on the crystal's structure and ground state.", "The crystal's relaxation moved far from the starting structure.", "The crystal's strongest bonds, judged by their lengths, formed layers before its relaxation, and now form a three-dimensional network.", "An estimate puts this formula's other structure higher. It rests on a stored DFT result in our DFT code's r²SCAN, shifted by a fit to the scale of our DFT code's r²SCAN+rVV10. Only the shift depends on a structure that a learned potential relaxed.", "In our runs, under 1% of the halogen-rich crystals that began from a measured structure were metals without moments. So the real crystal may distort, split its valences or take moments, and have a gap, though HSE06 seldom opened one in such a metal's own structure."]}, "run_times": {"this_property": ["Our DFT code, r²SCAN+rVV10 single point with density of states, 2 runs (8 atoms, 210 k-points, 1,152-point k-mesh for the density of states): 14 to 31 s each on 16 vCPUs.", "Of these, the runs added for the analysis of the shells (methods run: r²SCAN+rVV10) used 3.7 vCPU-minutes.", "Of these, the runs added for the analysis of the Fermi level (methods run: r²SCAN+rVV10) used 8.3 vCPU-minutes.", "A calculation may also rest on runs that weren't added for it."]}}